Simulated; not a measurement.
{"formula": "AgBiS2", "space_group": "R-3m", "property": "Seebeck coefficient against doping and temperature", "of": {"carriers": "electrons"}, "method": {"name": "Boltzmann equation at a constant relaxation time, on HSE06's bands with spin–orbit coupling, as our own script fitted them to its levels and r²SCAN's", "program": "The DFT code and BoltzTraP2 26.3.1", "known_error": "In our tests on 16 doped crystals with gaps under 1 eV in r²SCAN, it missed 66 measured coefficients by 20 μV/K in the median, and nine in ten by under 70."}, "notes": ["BoltzTraP2 interpolated the bands from 666 k-points that symmetry leaves distinct, and misses further points near the edges by about 1 meV.", "Each mass is that of one parabolic band with as many electrons and the same conductivity or Seebeck coefficient. Those are of the electrons alone, and count the undoped crystal's own among them.", "While one sign of carrier conducts, the coefficient depends on how the relaxation time changes with energy, and not on its length. The second set of values has scattering in proportion to the density of states, which in doped crystals missed measurements by more, nearly always falling short, and sometimes had the wrong sign.", "Doping only moves the Fermi level in the static crystal's bands, which is crude at 10²¹ per cm³. Phonon drag and polarons are left out, and whether the crystal can be so doped or so heated isn't calculated.", "The remaining notes are on the crystal's structure and ground state.", "A measured crystal that otherwise matches it is reported with a distortion to a lower symmetry, which the calculated one lacks.", "r²SCAN puts Cu's and Ag's filled d levels too high, so such a compound's gap is typically 0.6 to 1.1 eV too narrow, and can close.", "With spin–orbit coupling a gap in r²SCAN is usually too narrow, so it needn't be nearer the real one than the gap without."], "caution": "Some of these results are doubtful; see the notes after them.", "structure": {"cell": {"a": 4.027, "c": 19.01}, "sites": [["Ag", "3a", 0, 0, 0], ["Bi", "3b", 0, 0, 0.5], ["S", "6c", 0, 0, 0.2525]], "relaxed_in": "r²SCAN", "starting_structure": "a calculated one from the Materials Project"}, "values": {"net_doping_per_cm3": [1e+18, 1e+19, 1e+20, 1e+21], "seebeck_coefficient_microvolt_per_K": {"300 K": [-449, -259, -89, -31], "600 K": [-501, -334, -146, -54], "900 K": [43, -309, -191, -80]}, "seebeck_coefficient_with_scattering_by_density_of_states_microvolt_per_K": {"300 K": [-357, -182, -69, -3], "600 K": [-469, -283, -111, 1], "900 K": [-287, -314, -143, -9]}, "seebeck_coefficient_by_axis_microvolt_per_K": {"a": {"300 K": [-451, -260, -90, -26], "600 K": [-510, -335, -145, -46], "900 K": [-51, -326, -188, -70]}, "c": {"300 K": [-377, -186, -29, -103], "600 K": [5, -296, -182, -151], "900 K": [611, 235, -356, -188]}}, "conductivity_over_relaxation_time_1e18_per_ohm_m_s": {"300 K": [0.088, 0.86, 7.5, 35], "600 K": [0.077, 0.73, 6.6, 35], "900 K": [0.34, 0.7, 5.8, 35]}, "conductivity_over_relaxation_time_by_axis_1e18_per_ohm_m_s": {"a": {"300 K": [0.13, 1.3, 11, 49], "600 K": [0.11, 1.1, 9.9, 48], "900 K": [0.43, 1.0, 8.6, 48]}, "c": {"300 K": [0.0053, 0.045, 0.17, 7.0], "600 K": [0.004, 0.025, 0.16, 7.5], "900 K": [0.14, 0.065, 0.27, 8.4]}}, "undoped_seebeck_coefficient_microvolt_per_K": {"600 K": 130, "900 K": 148}, "undoped_seebeck_coefficient_with_scattering_by_density_of_states_microvolt_per_K": {"600 K": -362, "900 K": -242}, "undoped_seebeck_coefficient_by_axis_microvolt_per_K": {"a": {"600 K": -5, "900 K": 50}, "c": {"600 K": 806, "900 K": 616}}, "undoped_conductivity_over_relaxation_time_1e18_per_ohm_m_s": {"600 K": 0.021, "900 K": 0.34}, "undoped_conductivity_over_relaxation_time_by_axis_1e18_per_ohm_m_s": {"a": {"600 K": 0.026, "900 K": 0.42}, "c": {"600 K": 0.01, "900 K": 0.17}}, "undoped_carriers_of_each_sign_per_cm3": {"600 K": 1.3e+17, "900 K": 2.4e+18}, "fermi_level_above_the_conduction_band_bottom_eV": {"300 K": [-0.06, 0.0, 0.1, 0.41], "600 K": [-0.19, -0.07, 0.08, 0.4], "900 K": [-0.26, -0.16, 0.04, 0.38]}, "conductivity_mass_in_electron_masses": {"300 K": [0.32, 0.33, 0.38, 0.81], "600 K": [0.38, 0.38, 0.42, 0.81], "900 K": [0.45, 0.45, 0.49, 0.82]}, "seebeck_mass_in_electron_masses": {"300 K": [0.71, 0.73, 0.68, 1.0], "600 K": [0.67, 0.67, 0.63, 0.91], "900 K": [0.65, 0.65, 0.64, 0.92]}, "highest_power_factor_over_relaxation_time_1e10_W_per_m_K2_s": {"300 K": 7.7, "600 K": 14, "900 K": 22}, "doping_at_that_power_factor_per_cm3": {"300 K": 4e+19, "600 K": 7e+19, "900 K": 1e+21}, "seebeck_coefficient_at_that_power_factor_microvolt_per_K": {"300 K": -154, "600 K": -173, "900 K": -80}, "with_a_coefficient_of_at_least_100_microvolt_per_K": {"highest_power_factor_over_relaxation_time_1e10_W_per_m_K2_s": {"900 K": 22}, "doping_at_that_power_factor_per_cm3": {"900 K": 1e+20}, "seebeck_coefficient_at_that_power_factor_microvolt_per_K": {"900 K": -165}}, "gap_of_these_bands_eV": 0.67}, "ground_state": {"method": "r²SCAN", "program": "dft", "energy_above_hull_meV_per_atom": 10, "magnetic_order": "none"}, "notes_on_the_results": {"notes": ["The bands are r²SCAN's, corrected by a fit to HSE06's own levels at 59 k-points. Near the edges the fit misses a point that is left out of it by about 1 meV, on average.", "The bands have a gap of 0.67 eV, against a gap of 0.37 eV in r²SCAN with spin–orbit coupling.", "Within 0.3 eV of their bottom, the conduction bands have minima at Γ (one valley) and at the zone-boundary point k = (0, 0, 1.5) (one valley, 0.03 eV higher). Here k is in the reciprocal axes of the conventional cell. Valleys with a barrier of under 15 meV between them count as one.", "The undoped crystal's own electrons and holes change the coefficient by 10 μV/K or more up to 10¹⁸ per cm³ at 600 K and up to 10¹⁹ at 900 K, and the second set's often at heavier doping and lower temperature too. Those values, of which some even have their sign reversed, hang on the gap, and on giving electrons and holes the same relaxation time.", "The undoped values hang on the gap, and the coefficient above all on the assumption that electrons and holes have the same relaxation time. At 600 and 900 K the two sets disagree even in its sign, so the bands alone don't settle it. At 300 K the gap is too wide for the sums to give them.", "The values without an axis are for grains of all orientations side by side. It can conduct under 5% as well along c as it does at best, so the coefficient there is of little use, and a few carriers of the other sign can set it.", "The highest power factor is sought among the dopings of 10¹⁷ to 10²¹ per cm³ that give the coefficient the carriers' own sign, and leave the Fermi level within 0.5 eV of the gap. At 900 K it is still rising at one of those limits. At 900 K its coefficient is under 100 μV/K in size, so the carriers' own conduction of heat would leave a poor thermoelectric.", "The remaining notes are on the crystal's structure and ground state.", "The crystal lies 10 meV per atom above another structure of this formula, one from our own calculations in space group P3_121."]}, "run_times": {"this_property": ["r²SCAN+SOC single point with band energies, 5 runs (4 atoms, 196 k-points): from 12 s (bands at 12 k-points) to 18 s (bands at 58 k-points) on 4 vCPUs (AMD EPYC), summing to 72 s.", "r²SCAN+SOC single point with band energies, 4 runs (4 atoms, 196 k-points): from 11 s (bands at 133 k-points) to 16 s (bands at 205 k-points) on 16 vCPUs (AMD EPYC), summing to 54 s.", "Gaussian-process model of a hybrid's correction to the bands, 3 runs: 1 to 3 s each on 4 vCPUs (Intel Xeon), summing to 6 s.", "HSE06+SOC single point with band energies, 2 runs (4 atoms, 108 k-points, light settings): 51 s (bands at 19 k-points) and 62 s (bands at 24 k-points) on 16 vCPUs (AMD EPYC).", "BoltzTraP2, band interpolation and Boltzmann transport (4 atoms, 3 bands, 666 irreducible k-points): 31 s on 4 vCPUs (Intel Xeon).", "BoltzTraP2, band interpolation and search for valleys (4 atoms, 3 bands, 666 irreducible k-points): 30 s on 4 vCPUs (Intel Xeon).", "Together these used 54 vCPU-minutes."]}}